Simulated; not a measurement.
{"formula": "ZrO2", "space_group": "P2_1/c", "property": "point defect", "of": {"defect": "interstitial Zr"}, "method": {"name": "HSE06 supercell at one k-point, with the atoms held where r²SCAN left them after a search in PBEsol, and corrected for its size", "program": "VASP 6.6.1, with our DFT code for the band gap and the permittivities, and pydefect 0.10.1 for the correction"}, "notes": ["Charges from +4 to 0 were calculated, in a supercell of 72 atoms whose images lie 9.6 Å apart. There, at one mean-value k-point, away from Γ, VASP relaxed 14 defect structures with PBEsol, and then, with r²SCAN, the best at each charge that the defect held. A relaxation stops, often at its first step in the second functional, once it is predicted to gain under 4 meV more in the first or 8 meV in the second, and that gain is counted. One that runs out of steps may have up to 50 meV left. The size correction (after Kumagai and Oba) uses a static permittivity of 17 to 23 by axis.", "VASP then ran HSE06 on five of the defect's structures and on the perfect cell, with the atoms held. Those are the states that were stable in r²SCAN or might become so, with any other spin that lay lowest in PBEsol but that neither of the two could hold, and the hybrid hasn't tested any other charge. The valence-band top is the perfect cell's highest level, moved by r²SCAN's step from its k-point to the true top, and the gap of 5.2 eV is HSE06's by our DFT code.", "Each charge's spin was chosen at a k-point that splits degenerate levels, and in PBEsol unless another came close there, so a higher one may be the true one. Only its likeliest places were calculated, so a lower one may have been missed. Only the nearest neighbours are listed, so longer bonds may be left out.", "The remaining notes are on the crystal's structure and ground state.", "The gap in r²SCAN is typically 20 to 30% too narrow, by our tests."], "caution": "Some of these results are doubtful; see the notes after them.", "structure": {"cell": {"a": 5.154, "b": 5.226, "c": 5.331, "beta": 99.41}, "sites": [["Zr", "4e", 0.2239, 0.0421, 0.2903], ["O", "4e", 0.0503, 0.7573, 0.0222], ["O", "4e", 0.4311, 0.1671, 0.6554]], "relaxed_in": "r²SCAN", "starting_structure": "a calculated one from the Open Quantum Materials Database"}, "values": {"host_band_gap_eV": 5.21, "stable_charges": [4, 3, 2, 1, 0], "further_charges_may_be_stable": true, "transition_levels": [{"charges": "+4/+3", "above_valence_band_eV": 2.84, "below_conduction_band_eV": 2.36}, {"charges": "+3/+2", "above_valence_band_eV": 3.54, "below_conduction_band_eV": 1.67}, {"charges": "+2/+1", "above_valence_band_eV": 4.01, "below_conduction_band_eV": 1.19}, {"charges": "+1/0", "above_valence_band_eV": 4.58, "below_conduction_band_eV": 0.63}]}, "ground_state": {"method": "r²SCAN", "program": "our DFT code", "energy_above_hull_meV_per_atom": 0, "magnetic_order": "none"}, "notes_on_the_results": {"notes": ["As the Fermi level rises through the gap, the defect's charge goes from +4 to +3, then +2, then +1, then 0. (+4/+3) lies 2.84 eV above the valence-band top and 2.36 eV below the conduction-band bottom. (+3/+2) lies 3.54 eV above the valence-band top and 1.67 eV below the conduction-band bottom. (+2/+1) lies 4.01 eV above the valence-band top and 1.19 eV below the conduction-band bottom. (+1/0) lies 4.58 eV above the valence-band top and 0.63 eV below the conduction-band bottom. No negative state was found to be stable in the gap.", "Counting from the valence-band top, the study from r²SCAN's energies, in the same gap, has (+4/+3) at 2.81 eV; (+3/+2) at 3.48 eV; (+2/+1) at 3.93 eV; (+1/0) at 4.36 eV.", "At a charge of +4, it has 6 O at 1.97 to 2.37 Å. At a charge of +3, with one unpaired electron and 82% of the atoms' spin on two Zr, it has 7 O at 2.04 to 2.46 Å. At a charge of +2, it has 7 O at 2.12 to 2.49 Å and 1 Zr at 2.54 Å. At a charge of +1, with one unpaired electron and 72% of the atoms' spin on two Zr, it has 7 O at 2.13 to 2.48 Å and 1 Zr at 2.57 Å. At a charge of 0, it has 6 O at 2.15 to 2.49 Å and 2 Zr at 2.59 Å.", "Where Zr has a partly filled d or f shell, its levels are less sure, since its structures and spins come from semilocal functionals, and a hybrid too can misplace such a shell. No run was made at a negative charge, since the search stops where PBEsol shows no level of the defect's own for more electrons, so such a state isn't ruled out.", "HSE06 often makes so wide a gap too narrow, by a few tenths of an eV or, in the widest, by over 2 eV, so levels may lie further from one edge or both than is given, and one just inside the true gap may be missed.", "The remaining notes are on the crystal's structure and ground state.", "The crystal's relaxation moved far from the starting structure."], "on_the_method": {"known_error": "This sort of defect wasn't checked systematically, but donors' levels deeper than 0.1 eV were 0.3 eV from measured ones on average, and anion vacancies' 0.5 eV."}}, "run_times": {"this_property": ["Our DFT code, r²SCAN single point (12 atoms, 72 k-points): 22 s on 4 vCPUs (Intel Xeon).", "Our DFT code, HSE06 single point with band energies (12 atoms, 40 k-points, bands at 3 k-points): 31 s on 16 vCPUs (AMD EPYC).", "Our DFT code, r²SCAN single point with band energies (12 atoms, 126 k-points, bands at 4 k-points): 12 s on 4 vCPUs (Intel Xeon).", "Our DFT code, r²SCAN DFPT Γ-point phonons, permittivity and Born charges with their ground state (12 atoms, 72 k-points, further k-points of its own for the field's response): 23 s on 16 vCPUs (AMD EPYC).", "pydefect, finite-size charge corrections, 19 runs: 2 to 3 s each on 4 vCPUs, summing to 50 s.", "Its runs, timed or not, include those on the perfect crystal, and the semilocal search for the defect's structures."]}}